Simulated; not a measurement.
{"property": "XPS core-level shifts at a defect", "host": "4H-SiC", "formula": "SiC", "space_group": "P6_3mc", "defect": "Ga on a site of Si next to an interstitial C", "symbol": "Ga_Si–C_i(-1)", "charge": -1, "series": ["Core-level shifts of Ga in 4H-SiC", "Core-level shifts of the host's atoms around a guest on a site of Si next to an interstitial C in 4H-SiC"], "method": "Every value is calculated by DFT, and not measured, in the plane-wave PAW program VASP 6.6.1. The cell has 160 sites, on a lattice from r²SCAN in our DFT code, with one mean-value k-point, a cutoff of 410 eV, a finer grid for the density than usual and the PAW files C, Ga_d_GW and Si_GW. The start is the lowest state of this charge in an earlier search of many sites, shapes and spins, in r²SCAN and HSE06. Its relaxation is in the meta-GGA r²SCAN, as a closed shell. That state's bonds, charges and core levels are used to choose at most three atoms, within 5.5 Å of the defect. On that structure, r²SCAN, the screened hybrid HSE06 and the GGA PBEsol give each one's binding energy as the difference of two total energies (ΔSCF), without and with a whole core hole. Its electron leaves the cell, the valence electrons relax, and the atoms and the other core electrons are held. The hole has no spin, and there is no spin–orbit coupling. Such an energy holds a constant of the PAW file, so only its shift is given, from a reference in the same supercell. Our own code aligns each cell with the perfect one by its far atoms' core levels, and takes out the potential of a charged defect's images, as Kumagai and Oba's point charges (Phys. Rev. B 89, 195205) in the crystal's calculated static permittivity. Bader charges are from critic2, with the smooth valence density summed in the whole density's basins, so they can differ from all-electron ones. The warm-ups start from neutral atoms' density, which in a charged cell draws a harmless warning from VASP's mixer (BRMIX).", "definitions": "A positive shift is to a higher binding energy. It's that between two peaks of one sample, with one Fermi level, in the limit of few defects. A defect that moves the Fermi level also moves all the peaks together, which isn't counted. A charged defect's own potential is counted, with no screening by free carriers or by a nearby defect of the other sign. The initial-state part is from the Kohn–Sham core level in the ground state, and the screening part is the rest, which is negative where the electrons screen the hole better than at the reference. The final state is the one that an SCF with a closed shell reached, and there are no satellites, widths or intensities. Few atoms lie beside a dilute defect, so a shift doesn't show that its peak could be seen. A small v is a vacancy.", "lab_check": "This method missed its lab check, whose mark was a mean miss of 25%. On 36 shifts of a host's atom with one or two known bonds changed, r²SCAN's mean miss was 0.63 eV, or 56% of the measured shifts' mean size (59% in HSE06 and 52% in PBEsol). Of the 34 that were measured at 0.3 eV or more, it gave 33 the right sign and 1 almost no shift, but it gave the smaller shift of Si–H in silicon the wrong sign. All are lines of O, C, Si, Ge or As, so no metal's line was checked, and none was measured at a lone defect in a bulk crystal. They are of the same bond at a surface, at an interface or in a film, where its strain, screening and charge differ. Our shift was too large in 13 of the 14 where our defect was charged (mostly O–H), and too small in 15 of the 22 where it was neutral. On 6 shifts between two forms of a guest, mostly in heavily doped or implanted samples, r²SCAN's mean miss was 2.55 eV (89%), with every sign right. Most of that miss is from two shifts in SiO₂ between forms of opposite charge, which it made about 2.5 times too large.", "known_error": "In our tests in r²SCAN, a cell about twice as large moved 35 shifts at 16 charged defects by a mean 0.02 eV (1.5% of their mean size) and at most 0.08, and 12 shifts at 6 neutral ones by a mean 0.04 eV (6%) and at most 0.15, at a deep defect in silicon. A cutoff of 600 eV with harder PAW files for the light elements moved 20 shifts by a mean 0.01 eV (0.7%). Like atoms' core levels in the perfect cells differ by up to 0.04 eV, and mostly by under 0.01, so a shift of under 0.1 eV means little. Searching 61 defects again, with three times the random moves, found a lower state at 7 of their 183 stable charges (4%).", "notes": ["In our tests on a few gas molecules, the frozen core of this PAW file for Si made Si 2p shifts about 10% larger than all-electron ΔSCF's in PySCF with bonds to F or Cl, and about 20% with bonds to O."], "lines": [{"line": "Ga 2p", "atom": "Ga2", "which": "the defect's own Ga", "neighbours_in_r²SCAN": "5 C at 1.97 to 2.15 Å", "against": "the line of Ga_Si(-1) in the same crystal", "shift_eV": {"r²SCAN": 0.62, "HSE06": 0.61, "PBEsol": 0.6}, "agreement_between_methods": "The three methods agree on the sign. They span 0.02 eV, or 3% of their mean size.", "parts_in_r²SCAN_eV": {"initial_state": 0.65, "screening": -0.03}, "alignment_and_images_included_in_r²SCAN_eV": 0.05, "reference_sites_in_r²SCAN": [{"neighbours": "4 C at 2.00 to 2.01 Å", "Bader_charge_e": 1.25}]}, {"line": "C 1s", "atom": "C1", "which": "part of the defect itself, on no site of C's own or sharing one", "neighbours_in_r²SCAN": "1 C at 1.35 Å, 2 Si at 1.78 to 1.87 Å and 1 Ga at 2.14 Å", "against": "the mean line of C's sites in the perfect crystal", "shift_eV": {"r²SCAN": -0.58, "HSE06": -0.54, "PBEsol": -0.52}, "agreement_between_methods": "The three methods agree on the sign. They span 0.06 eV, or 11% of their mean size.", "parts_in_r²SCAN_eV": {"initial_state": -0.4, "screening": -0.18}, "alignment_and_images_included_in_r²SCAN_eV": -0.3, "reference_sites_in_r²SCAN": [{"share": 0.5, "neighbours": "4 Si at 1.88 to 1.90 Å", "Bader_charge_e": -2.77, "shift_from_the_mean_eV": -0.03}, {"share": 0.5, "neighbours": "4 Si at 1.89 Å", "Bader_charge_e": -2.77, "shift_from_the_mean_eV": 0.03}]}, {"line": "Si 2p", "atom": "Si5", "which": "the Si whose bonds the defect changes most, or one of several such, which is on or near a site of its own, 1.9 Å from the nearest part of the defect", "neighbours_in_r²SCAN": "5 C at 1.86 to 1.94 Å", "against": "the line of Si on the same kind of site in the perfect crystal", "shift_eV": {"r²SCAN": -0.65, "HSE06": -0.64, "PBEsol": -0.63}, "shift_from_the_mean_line_of_all_its_sites_eV": {"r²SCAN": -0.63, "HSE06": -0.62, "PBEsol": -0.61}, "agreement_between_methods": "The three methods agree on the sign. They span 0.02 eV, or 3% of their mean size.", "parts_in_r²SCAN_eV": {"initial_state": -0.59, "screening": -0.06}, "alignment_and_images_included_in_r²SCAN_eV": -0.29, "reference_sites_in_r²SCAN": [{"share": 0.5, "neighbours": "4 C at 1.88 to 1.89 Å", "Bader_charge_e": 2.77, "shift_from_the_mean_eV": -0.02}, {"is_this_atom's": true, "share": 0.5, "neighbours": "4 C at 1.89 to 1.90 Å", "Bader_charge_e": 2.76, "shift_from_the_mean_eV": 0.02}]}], "structure_in_r²SCAN": {"shape": "One Ga lies on a 4-fold site of Si, with 5 C at 1.97 to 2.15 Å. One C lies 0.73 Å from a 4-fold site of C, with 1 C at 1.35 Å, 2 Si at 1.78 to 1.87 Å and 1 Ga at 2.14 Å. Those two atoms are 2.14 Å apart. Of the host's other atoms, these have drawn apart: Si–C from 1.88 to 2.82 Å. The site of Si that holds Ga is of kind 1 of 2, which has 4 C at 1.88 to 1.89 Å in the perfect crystal. The site of C that holds C and C is of kind 1 of 2, which has 4 Si at 1.88 to 1.90 Å in the perfect crystal.", "largest_force_eV_per_Å": 0.03, "triplet_above_the_closed_shell_at_this_structure_and_k_point_eV": 1.01, "nearest_and_most_shifted_atoms": {"columns": "atom, x, y and z (Å from the defect's middle), and initial-state shift (eV; C 1s, Ga 2p and Si 2p) from its own site in the perfect crystal, or for one of the defect's own atoms from its reference", "rows": ["C1 0.339 -0.911 -0.448 -0.40", "Ga2 -0.339 0.911 0.449 +0.65", "C3 -1.011 -0.921 -0.448 -0.36", "Si4 1.452 -1.948 0.477 -0.77", "Si5 -0.340 -0.946 -2.190 -0.59", "C6 -0.338 0.732 2.412 -0.56", "C7 -1.999 1.710 -0.256 -0.63", "C8 1.325 1.709 -0.255 -0.60", "C9 2.914 -1.033 -0.201 -0.61", "C10 1.205 -1.938 -2.798 -0.60", "Si11 -2.129 -1.952 0.474 -0.76", "Si12 2.728 -1.039 -2.099 -0.32", "C13 1.227 -3.679 -0.215 -0.18", "Si14 1.221 3.429 0.404 -0.48", "Si15 -1.903 3.429 0.403 -0.45", "Si16 -0.340 2.515 2.951 -0.33", "C17 -1.886 -1.939 -2.799 -0.60", "C18 -3.588 -1.030 -0.204 -0.60"]}, "references": {"Ga_Si(-1)": "One Ga lies on a 4-fold site of Si, with 4 C at 2.00 to 2.01 Å. The site of Si that holds Ga is of kind 2 of 2, which has 4 C at 1.89 to 1.90 Å in the perfect crystal."}, "primitive_cell_Å": ["3.0779 0.0000 0.0000", "-1.5390 2.6655 0.0000", "0.0000 0.0000 10.0772"], "supercell_matrix": [[0, 4, 0], [2, -1, -1], [-5, -2, 0]], "nearest_image_Å": 12.3}, "run_times": ["r²SCAN relaxation in VASP, with core levels and a triplet's single point, 2 runs (160 to 161 atoms): 367 to 376 s each on 16 vCPUs (AMD EPYC).", "r²SCAN relaxation of the perfect cell in VASP, with core levels (160 atoms): 178 s on 16 vCPUs (AMD EPYC).", "r²SCAN single point in VASP, and its Bader charges in critic2, 3 runs (160 to 161 atoms): 277 to 429 s each on 16 vCPUs (AMD EPYC).", "r²SCAN single points without a core hole and with each, in VASP, from a semilocal warm-up, 4 runs (160 to 161 atoms): 264 to 649 s each on 16 vCPUs (AMD EPYC, Intel Xeon).", "HSE06 single point without a core hole, in VASP, from a semilocal warm-up, 3 runs (160 to 161 atoms): 444 to 788 s each on 16 vCPUs (AMD EPYC, Intel Xeon).", "HSE06 single point with a core hole, in VASP, from a semilocal warm-up, 8 runs (160 to 161 atoms): 405 to 798 s each on 16 vCPUs (AMD EPYC, Intel Xeon).", "PBEsol single points without a core hole and with each, in VASP, from a semilocal warm-up, 4 runs (160 to 161 atoms): 139 to 398 s each on 16 vCPUs (AMD EPYC).", "PBEsol single point without a core hole, in VASP, from a semilocal warm-up (160 atoms): 79 s on 16 vCPUs (AMD EPYC)."]}